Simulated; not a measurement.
{"series": "Li on Sn's site in different crystals", "what_changes": "the host, in order of its band gap", "about": "These values are gathered from the members' own records, and the series may have further members that aren't given here. A pair of members is compared in the methods that have both. The methods disagree on it if two put it in opposite orders, each by more than any stated margin, and it's otherwise too close to tell if one is within that margin. Signs are counted likewise. A percentage is null where the mean size is within the margin. Agreement between methods doesn't show that they're right.", "quantities": [{"quantity": "formation energy from the elements at 0 K, with the Fermi level in mid-gap, in eV", "methods_and_checks": ["The guest comes from its element at 0 K, and any atom that it replaces returns to its own, so no compound limits their chemical potentials. The Fermi level is in the middle of HSE06's gap, and each method has its own lowest charge there. The elements have r²SCAN's structures and magnetic orders in each method, but for weak moments and moves worth under 0.05 eV, and any change that r²SCAN found in a larger supercell is added in each. Unless it's noted otherwise, the r²SCAN and rev-vdW-DF2 values are VASP's, shifted by our DFT code's difference from it on single points in r²SCAN. The HSE06 value comes from the same code and supercells as its levels, with no dispersion forces. The rev-vdW-DF2 value comes from single points in VASP on r²SCAN's structures and spins, at each charge within 0.5 eV of the lowest in r²SCAN. HSE06's and rev-vdW-DF2's formation energies haven't been checked against measurements."], "members": [{"member": "SnO (P4/nmm)", "r²SCAN+rVV10": -1.47, "HSE06": -1.78, "rev-vdW-DF2": -1.42}, {"member": "SnO2 (P4_2/mnm)", "r²SCAN": 6.83, "rev-vdW-DF2": 5.97}]}]}